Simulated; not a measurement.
{"material": "LaPt₅ on ZnO(10-10)", "family": "contacts to zinc oxide and gallium oxide", "design": {"semiconductor": "ZnO", "face": "(10-10)", "contact": "LaPt5"}, "name": "LaPt₅ on ZnO(10-10)", "semiconductor": "ZnO", "semiconductor_face": "(10-10)", "contact": "LaPt5", "contact_structure": "relaxed from COD 1523073", "contact_space_group": "P6/mmm", "spin": "none, so any magnetic order is left out", "terminating_element": null, "segregated_element": null, "method": "Periodic cells of alternating semiconductor and contact, each with two interfaces and its own orientation of the contact, which takes the strain. The learned potential PET-MAD chose each cell's endings and arrangement. Our DFT code then relaxed all but the semiconductor's middle in r²SCAN (PAW, 480 eV). A barrier joins r²SCAN's Fermi level to the bulk's HSE06 band edges through the electrostatic potential in that middle, with spin–orbit coupling in the valence edge. It and the interface energy are means of the cell's two interfaces. The interface energy is against the bulk semiconductor and the strained contact, whose strain energy is the learned potential's, at the chemical potentials given, which are in the middle of any range that is left free, and against the pure element for any added atoms. That with no reservoir has each cell at the potentials that favour it least, of those that the two crystals allow. A relaxation has settled once its forces are under 0.12 eV/Å and the next step promises under 0.03 eV, or once they are under 0.35 eV/Å and two steps have gained under 0.03 eV.", "check_against_measurements": {"summary": "This method failed its comparison with measurements on such contacts. Against published electron barriers of 28 contacts on ZnO and β-Ga₂O₃, it was 0.57 eV off (root mean square), and 0.28 eV too low on average. The difference between two contacts was 0.75 eV off, which is worse than the 0.25 eV of predicting none, as it makes barriers vary with the metal far more than measured ones do. Compounds and interface energies are unchecked. That comparison came before the search was made to favour stoichiometric faces, and a rerun of most of its cases was still worse than predicting none. The calculated gaps of ZnO and β-Ga₂O₃ are only 2.50 and 4.19 eV, against a measured 3.35 (as quoted in Allen's thesis, University of Canterbury, 2008) and 4.88 (as quoted by Mock et al., Physical Review B 96, 245205, 2017), so hole barriers are probably too low. So these values are this method's, and aren't known to be a real contact's.", "properties": {}}, "notes": ["every interface is clean and at 0 K; the search lets the outer 3 to 4 Å of each crystal mix, which for a reactive metal can take up most or all of the contact, as that may be only 11 Å thick", "the search is short and can miss the lowest arrangement, and the barriers have no image lowering or band bending", "the k-mesh is shifted to leave out the zone's centre, so states at a band's very edge aren't sampled; a negative barrier means that the Fermi level lies in the band, and its size is rough", "VASP supplied the band edges' small steps from the k-mesh to the true extrema, and the spin–orbit shift", "in choosing the cells, any more or less O than a stoichiometric face has was priced at whichever end of the semiconductor's range of chemical potentials favours it least"], "caution": "Some of these results are doubtful; see the notes after them.", "electron_barrier_eV": 0.0, "hole_barrier_eV": 2.5, "hse06_band_gap_eV": 2.5, "interface_energy_J_per_m2": 0.57, "interface_energy_with_no_reservoir_J_per_m2": 1.69, "values_are": "means over the cells", "cells_without_a_result": 0, "barrier_standard_error_eV": 0.16, "barrier_standard_error_is": "from the 0.27 eV by which such a contact's cells usually scatter", "chemical_potentials_against_the_elements_eV": {"Zn": -1.64, "O": -1.64, "La": -2.51, "Pt": -0.5}, "cells": [{"contact_face": "(10-10)", "contact_strains_percent": [-1.7, -3.7], "area_angstrom2": 67.7, "formula": "La12O64Pt44Zn64", "electron_barrier_eV": 0.0, "hole_barrier_eV": 2.5, "interface_energy_J_per_m2": 0.53, "rough_electron_barriers_at_the_semiconductors_upper_and_lower_faces_from_the_field_in_its_middle_eV": [0.07, -0.06], "k_mesh": [6, 2, 1], "largest_force_eV_per_angstrom": 0.057, "relaxation_settled": true, "thickest_mixed_layer_angstrom": 0.0, "contact_atoms": 56, "contact_atoms_over_3.6_angstrom_from_the_semiconductors": 42, "structure_from_the_learned_potential": {"lattice_angstrom": [[0.0, 5.226, 0.0], [-12.955, 0.0, 0.0], [-3.831, -0.079, 38.628]], "species": ["Pt", "Pt", "Pt", "Pt", "Pt", "Pt", "Pt", "Pt", "Pt", "Pt", "Pt", "Pt", "Pt", "La", "La", "La", "O", "Zn", "Zn", "Zn", "O", "O", "Zn", "O", "O", "O", "O", "O", "Zn", "Zn", "Zn", "Zn", "Zn", "Zn", "O", "O", "Zn", "Zn", "O", "O", "O", "O", "O", "O", "Zn", "Zn", "Zn", "Zn", "Zn", "O", "Zn", "O", "Zn", "O", "Zn", "O", "Zn", "O", "Zn", "O", "Zn", "O", "Zn", "O", "Zn", "O", "Zn", "O", "Zn", "O", "Zn", "O", "Zn", "O", "Zn", "O", "Zn", "O", "Zn", "O", "Zn", "O", "Zn", "O", "Zn", "O", "Zn", "O", "Zn", "O", "Zn", "O", "Zn", "O", "Zn", "O", "Zn", "O", "Zn", "O", "Zn", "O", "Zn", "O", "Zn", "O", "Zn", "O", "Zn", "O", "Zn", "O", "Zn", "Zn", "Zn", "Zn", "O", "O", "O", "O", "Zn", "O", "O", "O", "O", "Zn", "Zn", "Zn", "O", "Zn", "Zn", "Zn", "Zn", "O", "O", "O", "O", "O", "Zn", "Zn", "O", "O", "Zn", "Zn", "Pt", "La", "La", "La", "Pt", "Pt", "Pt", "Pt", "Pt", "Pt", "Pt", "Pt", "Pt", "Pt", "Pt", "Pt", "La", "La", "La", "Pt", "Pt", "Pt", "Pt", "Pt", "Pt", "Pt", "Pt", "Pt", "Pt", "Pt", "Pt", "Pt", "Pt", "Pt", "La", "La", "La", "Pt", "Pt", "Pt"], "cartesian_positions_angstrom": [[-4.794, 2.776, -15.392], [-0.433, 2.787, -15.308], [-9.161, 2.789, -15.31], [-6.968, 1.435, -14.631], [-2.622, 1.428, -14.616], [-6.947, 4.092, -14.562], [-2.64, 4.084, -14.528], [-11.278, 1.425, -14.345], [-11.278, 4.095, -14.318], [-9.048, 0.13, -13.345], [-0.542, 0.13, -13.298], [-3.406, 0.239, -12.382], [-6.286, 0.238, -12.37], [-4.82, 2.822, -12.373], [-9.256, 2.73, -12.238], [-0.4, 2.728, -12.231], [-11.339, 3.101, -10.543], [-11.353, 5.104, -10.499], [-1.719, 5.184, -10.427], [-7.994, 5.187, -10.427], [-1.543, 3.179, -10.228], [-8.173, 3.184, -10.217], [-4.853, 5.249, -10.203], [-4.854, 3.208, -10.074], [-9.746, 0.564, -9.546], [-12.936, 0.567, -9.523], [-6.514, 0.6, -9.254], [-3.198, 0.6, -9.253], [-6.527, 2.577, -9.267], [-3.182, 2.576, -9.263], [-9.803, 2.533, -9.253], [-12.882, 2.534, -9.242], [-9.72, 5.219, -7.568], [-12.954, 5.22, -7.553], [-9.75, 3.236, -7.478], [-12.923, 3.238, -7.47], [-6.492, 5.195, -7.396], [-3.227, 5.196, -7.396], [-6.502, 3.222, -7.416], [-3.213, 3.223, -7.414], [-11.334, 0.617, -6.611], [-8.158, 0.619, -6.56], [-1.564, 0.62, -6.554], [-4.859, 0.618, -6.518], [-4.858, 2.598, -6.52], [-8.12, 2.597, -6.512], [-1.598, 2.597, -6.506], [-11.334, 2.592, -6.487], [-4.858, -0.005, -4.641], [-4.858, 3.245, -4.665], [-1.616, 0.006, -4.66], [-1.612, 3.252, -4.668], [-11.335, 0.022, -4.689], [-11.335, 3.262, -4.67], [-8.101, 0.007, -4.664], [-8.104, 3.252, -4.672], [-6.478, 2.62, -3.74], [-6.478, 0.64, -3.74], [-3.239, 2.62, -3.74], [-3.239, 0.64, -3.74], [0.0, 2.62, -3.74], [0.0, 0.64, -3.74], [-9.716, 2.62, -3.74], [-9.716, 0.64, -3.74], [-3.239, 0.008, -1.87], [-3.239, 3.253, -1.87], [0.0, 0.008, -1.87], [0.0, 3.253, -1.87], [-9.716, 0.008, -1.87], [-9.716, 3.253, -1.87], [-6.478, 0.008, -1.87], [-6.478, 3.253, -1.87], [-4.858, 2.62, -0.935], [-4.858, 0.64, -0.935], [-1.619, 2.62, -0.935], [-1.619, 0.64, -0.935], [-11.336, 2.62, -0.935], [-11.336, 0.64, -0.935], [-8.097, 2.62, -0.935], [-8.097, 0.64, -0.935], [-1.619, 0.008, 0.935], [-1.619, 3.253, 0.935], [-11.336, 0.008, 0.935], [-11.336, 3.253, 0.935], [-8.097, 0.008, 0.935], [-8.097, 3.253, 0.935], [-4.858, 0.008, 0.935], [-4.858, 3.253, 0.935], [-3.239, 2.62, 1.87], [-3.239, 0.64, 1.87], [0.0, 2.62, 1.87], [0.0, 0.64, 1.87], [-9.716, 2.62, 1.87], [-9.716, 0.64, 1.87], [-6.478, 2.62, 1.87], [-6.478, 0.64, 1.87], [0.0, 0.008, 3.74], [0.0, 3.253, 3.74], [-9.716, 0.008, 3.74], [-9.716, 3.253, 3.74], [-6.478, 0.008, 3.74], [-6.478, 3.253, 3.74], [-3.239, 0.008, 3.74], [-3.239, 3.253, 3.74], [-1.62, 2.634, 4.682], [-1.617, 0.651, 4.664], [-11.334, 2.634, 4.683], [-11.339, 0.651, 4.664], [-8.107, 2.612, 4.649], [-8.102, 0.634, 4.668], [-4.849, 2.612, 4.648], [-4.854, 0.634, 4.668], [-1.61, 5.218, 6.49], [-11.344, 5.218, 6.49], [-4.83, 5.211, 6.518], [-8.126, 5.212, 6.519], [-4.782, 3.231, 6.534], [-8.17, 3.232, 6.536], [-1.602, 3.242, 6.589], [-11.348, 3.242, 6.59], [-6.476, 2.578, 7.285], [-6.477, 0.614, 7.38], [-9.755, 0.625, 7.458], [-3.2, 0.625, 7.457], [0.0, 0.645, 7.45], [-3.21, 2.607, 7.546], [-9.74, 2.607, 7.551], [-12.952, 2.627, 7.546], [-6.473, 3.242, 9.103], [-12.951, 5.176, 9.22], [-6.475, 5.199, 9.243], [-3.108, 5.169, 9.263], [-9.843, 5.17, 9.265], [0.004, 3.214, 9.476], [-3.157, 3.188, 9.507], [-9.789, 3.188, 9.513], [-8.158, 0.607, 10.077], [-4.793, 0.607, 10.078], [-8.008, 2.605, 10.204], [-4.937, 2.607, 10.201], [-11.371, 0.537, 10.388], [-1.582, 0.536, 10.389], [-11.386, 2.549, 10.574], [-1.562, 2.546, 10.564], [-6.467, 2.93, 12.184], [-12.953, 0.091, 12.2], [-4.294, 5.283, 12.269], [-8.646, 0.058, 12.269], [-12.944, 2.701, 13.137], [-4.247, 2.663, 13.682], [-8.686, 2.663, 13.683], [-10.84, 3.983, 14.361], [-2.073, 1.402, 14.377], [-2.096, 3.984, 14.364], [-10.862, 1.4, 14.368], [-6.467, 1.337, 14.44], [-6.465, 3.94, 14.654], [-8.672, 0.098, 15.329], [-4.26, 0.099, 15.331], [-12.945, 0.064, 15.309], [-12.94, 2.687, 16.843], [-4.279, 2.705, 16.918], [-8.65, 2.706, 16.918], [-10.805, 0.076, 16.869], [-2.132, 0.07, 16.879], [-6.467, 0.13, 16.918], [-12.944, 0.083, 18.485], [-4.304, 0.092, 18.5], [-8.63, 0.095, 18.494], [-10.788, 4.002, 19.282], [-2.15, 4.004, 19.301], [-6.465, 4.01, 19.302], [-10.791, 1.389, 19.303], [-2.146, 1.392, 19.304], [-6.463, 1.398, 19.324], [-12.956, 2.705, 20.112], [-4.296, 2.706, 20.137], [-8.626, 2.705, 20.13], [-12.969, 0.092, 21.752], [-4.285, 0.092, 21.77], [-8.624, 0.087, 21.729], [-10.818, 2.718, 21.685], [-2.147, 2.687, 21.743], [-6.439, 2.726, 21.704]]}, "structure_relaxed_in_r2scan": {"lattice_angstrom": [[0.0, 5.226, 0.0], [-12.955, 0.0, 0.0], [-3.817, -0.094, 38.654]], "species": ["Pt", "Pt", "Pt", "Pt", "Pt", "Pt", "Pt", "Pt", "Pt", "Pt", "Pt", "Pt", "Pt", "La", "La", "La", "O", "Zn", "Zn", "Zn", "O", "O", "Zn", "O", "O", "O", "O", "O", "Zn", "Zn", "Zn", "Zn", "Zn", "Zn", "O", "O", "Zn", "Zn", "O", "O", "O", "O", "O", "O", "Zn", "Zn", "Zn", "Zn", "Zn", "O", "Zn", "O", "Zn", "O", "Zn", "O", "Zn", "O", "Zn", "O", "Zn", "O", "Zn", "O", "Zn", "O", "Zn", "O", "Zn", "O", "Zn", "O", "Zn", "O", "Zn", "O", "Zn", "O", "Zn", "O", "Zn", "O", "Zn", "O", "Zn", "O", "Zn", "O", "Zn", "O", "Zn", "O", "Zn", "O", "Zn", "O", "Zn", "O", "Zn", "O", "Zn", "O", "Zn", "O", "Zn", "O", "Zn", "O", "Zn", "O", "Zn", "O", "Zn", "Zn", "Zn", "Zn", "O", "O", "O", "O", "Zn", "O", "O", "O", "O", "Zn", "Zn", "Zn", "O", "Zn", "Zn", "Zn", "Zn", "O", "O", "O", "O", "O", "Zn", "Zn", "O", "O", "Zn", "Zn", "Pt", "La", "La", "La", "Pt", "Pt", "Pt", "Pt", "Pt", "Pt", "Pt", "Pt", "Pt", "Pt", "Pt", "Pt", "La", "La", "La", "Pt", "Pt", "Pt", "Pt", "Pt", "Pt", "Pt", "Pt", "Pt", "Pt", "Pt", "Pt", "Pt", "Pt", "Pt", "La", "La", "La", "Pt", "Pt", "Pt"], "cartesian_positions_angstrom": [[-4.809, 2.794, -15.383], [-0.438, 2.812, -15.306], [-9.183, 2.816, -15.31], [-6.995, 1.438, -14.664], [-2.626, 1.434, -14.655], [-6.967, 4.099, -14.577], [-2.652, 4.095, -14.553], [-11.291, 1.436, -14.356], [-11.292, 4.115, -14.308], [-9.05, 0.154, -13.378], [-0.571, 0.159, -13.353], [-3.378, 0.259, -12.398], [-6.293, 0.254, -12.399], [-4.826, 2.846, -12.404], [-9.277, 2.755, -12.24], [-0.398, 2.761, -12.231], [-11.331, 3.107, -10.528], [-11.339, 5.108, -10.471], [-1.753, 5.204, -10.44], [-7.944, 5.202, -10.447], [-1.532, 3.199, -10.215], [-8.173, 3.2, -10.214], [-4.846, 5.288, -10.249], [-4.85, 3.226, -10.09], [-9.723, 0.57, -9.546], [-12.942, 0.571, -9.529], [-6.502, 0.616, -9.23], [-3.199, 0.616, -9.223], [-6.517, 2.588, -9.281], [-3.185, 2.587, -9.277], [-9.78, 2.533, -9.251], [-12.886, 2.533, -9.243], [-9.71, 5.219, -7.581], [-12.958, 5.219, -7.57], [-9.749, 3.237, -7.474], [-12.92, 3.237, -7.467], [-6.484, 5.195, -7.402], [-3.229, 5.195, -7.397], [-6.499, 3.224, -7.411], [-3.214, 3.224, -7.408], [-11.332, 0.615, -6.616], [-8.157, 0.618, -6.551], [-1.557, 0.618, -6.545], [-4.858, 0.618, -6.498], [-4.857, 2.594, -6.526], [-8.114, 2.594, -6.516], [-1.599, 2.594, -6.512], [-11.332, 2.59, -6.489], [-4.858, -0.009, -4.642], [-4.858, 3.243, -4.659], [-1.615, 0.004, -4.666], [-1.612, 3.252, -4.664], [-11.335, 0.022, -4.702], [-11.336, 3.263, -4.664], [-8.102, 0.005, -4.67], [-8.104, 3.251, -4.666], [-6.478, 2.62, -3.74], [-6.478, 0.64, -3.74], [-3.239, 2.62, -3.74], [-3.239, 0.64, -3.74], [0.0, 2.62, -3.74], [0.0, 0.64, -3.74], [-9.716, 2.62, -3.74], [-9.716, 0.64, -3.74], [-3.239, 0.008, -1.87], [-3.239, 3.253, -1.87], [0.0, 0.008, -1.87], [0.0, 3.253, -1.87], [-9.716, 0.008, -1.87], [-9.716, 3.253, -1.87], [-6.478, 0.008, -1.87], [-6.478, 3.253, -1.87], [-4.858, 2.62, -0.935], [-4.858, 0.64, -0.935], [-1.619, 2.62, -0.935], [-1.619, 0.64, -0.935], [-11.336, 2.62, -0.935], [-11.336, 0.64, -0.935], [-8.097, 2.62, -0.935], [-8.097, 0.64, -0.935], [-1.619, 0.008, 0.935], [-1.619, 3.253, 0.935], [-11.336, 0.008, 0.935], [-11.336, 3.253, 0.935], [-8.097, 0.008, 0.935], [-8.097, 3.253, 0.935], [-4.858, 0.008, 0.935], [-4.858, 3.253, 0.935], [-3.239, 2.62, 1.87], [-3.239, 0.64, 1.87], [0.0, 2.62, 1.87], [0.0, 0.64, 1.87], [-9.716, 2.62, 1.87], [-9.716, 0.64, 1.87], [-6.478, 2.62, 1.87], [-6.478, 0.64, 1.87], [0.0, 0.008, 3.74], [0.0, 3.253, 3.74], [-9.716, 0.008, 3.74], [-9.716, 3.253, 3.74], [-6.478, 0.008, 3.74], [-6.478, 3.253, 3.74], [-3.239, 0.008, 3.74], [-3.239, 3.253, 3.74], [-1.621, 2.631, 4.694], [-1.617, 0.649, 4.657], [-11.334, 2.631, 4.695], [-11.339, 0.649, 4.657], [-8.11, 2.609, 4.657], [-8.102, 0.633, 4.661], [-4.846, 2.609, 4.656], [-4.853, 0.633, 4.66], [-1.612, 5.214, 6.494], [-11.341, 5.214, 6.495], [-4.826, 5.205, 6.524], [-8.127, 5.205, 6.525], [-4.768, 3.228, 6.524], [-8.185, 3.228, 6.526], [-1.606, 3.238, 6.586], [-11.346, 3.239, 6.587], [-6.476, 2.572, 7.268], [-6.476, 0.613, 7.364], [-9.755, 0.624, 7.459], [-3.198, 0.623, 7.457], [0.001, 0.641, 7.442], [-3.208, 2.604, 7.577], [-9.744, 2.605, 7.58], [-12.953, 2.622, 7.556], [-6.474, 3.257, 9.054], [-12.953, 5.178, 9.221], [-6.474, 5.205, 9.244], [-3.113, 5.168, 9.274], [-9.838, 5.168, 9.276], [0.003, 3.219, 9.454], [-3.16, 3.185, 9.524], [-9.788, 3.185, 9.528], [-8.156, 0.612, 10.082], [-4.794, 0.611, 10.084], [-7.974, 2.623, 10.206], [-4.972, 2.623, 10.204], [-11.376, 0.544, 10.378], [-1.578, 0.543, 10.38], [-11.404, 2.563, 10.614], [-1.545, 2.562, 10.607], [-6.47, 2.91, 12.195], [-12.953, 0.108, 12.193], [-4.31, 5.302, 12.288], [-8.628, 0.074, 12.286], [-12.948, 2.725, 13.032], [-4.246, 2.68, 13.704], [-8.693, 2.678, 13.702], [-10.855, 3.985, 14.38], [-2.06, 1.42, 14.396], [-2.084, 3.986, 14.39], [-10.878, 1.418, 14.38], [-6.47, 1.348, 14.457], [-6.472, 3.941, 14.664], [-8.672, 0.103, 15.312], [-4.269, 0.103, 15.313], [-12.944, 0.078, 15.295], [-12.947, 2.698, 16.881], [-4.298, 2.707, 16.932], [-8.633, 2.709, 16.932], [-10.806, 0.085, 16.869], [-2.129, 0.076, 16.874], [-6.467, 0.146, 16.932], [-12.949, 0.091, 18.479], [-4.298, 0.093, 18.496], [-8.634, 0.098, 18.495], [-10.797, 4.005, 19.285], [-2.146, 4.013, 19.309], [-6.46, 4.017, 19.312], [-10.801, 1.394, 19.303], [-2.146, 1.405, 19.291], [-6.456, 1.403, 19.336], [-12.962, 2.706, 20.134], [-4.288, 2.712, 20.153], [-8.629, 2.706, 20.122], [-12.966, 0.098, 21.732], [-4.286, 0.098, 21.742], [-8.629, 0.088, 21.72], [-10.809, 2.727, 21.689], [-2.148, 2.69, 21.76], [-6.445, 2.73, 21.705]]}}, {"contact_face": "(10-11)", "contact_strains_percent": [0.7, -3.7], "area_angstrom2": 67.7, "formula": "La12O64Pt42Zn64", "electron_barrier_eV": -0.01, "hole_barrier_eV": 2.51, "interface_energy_J_per_m2": 0.59, "rough_electron_barriers_at_the_semiconductors_upper_and_lower_faces_from_the_field_in_its_middle_eV": [-0.08, 0.06], "k_mesh": [6, 2, 1], "largest_force_eV_per_angstrom": 0.057, "relaxation_settled": true, "thickest_mixed_layer_angstrom": 2.2, "contact_atoms": 54, "contact_atoms_over_3.6_angstrom_from_the_semiconductors": 35, "structure_from_the_learned_potential": {"lattice_angstrom": [[0.0, 5.226, 0.0], [-12.955, 0.0, 0.0], [-2.647, 1.349, 37.862]], "species": ["La", "Pt", "La", "Pt", "Pt", "Pt", "Pt", "Pt", "Pt", "Pt", "Pt", "Pt", "Pt", "Pt", "La", "La", "Pt", "La", "Zn", "Zn", "Zn", "Zn", "O", "O", "O", "O", "O", "O", "Zn", "O", "O", "Zn", "Zn", "Zn", "Zn", "Zn", "O", "Zn", "O", "Zn", "O", "O", "O", "O", "O", "O", "Zn", "Zn", "Zn", "Zn", "Zn", "O", "Zn", "O", "Zn", "O", "Zn", "O", "Zn", "O", "Zn", "O", "Zn", "O", "Zn", "O", "Zn", "O", "Zn", "O", "Zn", "O", "Zn", "O", "Zn", "O", "Zn", "O", "Zn", "O", "Zn", "O", "Zn", "O", "Zn", "O", "Zn", "O", "Zn", "O", "Zn", "O", "Zn", "O", "Zn", "O", "Zn", "O", "Zn", "O", "Zn", "O", "Zn", "O", "Zn", "O", "Zn", "O", "Zn", "O", "Zn", "O", "Zn", "O", "Zn", "Zn", "Zn", "O", "Zn", "O", "O", "O", "Zn", "Zn", "O", "O", "Zn", "O", "Zn", "O", "Zn", "O", "Zn", "O", "Zn", "O", "O", "Zn", "Zn", "O", "O", "O", "O", "Zn", "La", "Zn", "La", "La", "Pt", "Zn", "Pt", "Pt", "Pt", "Pt", "Pt", "Pt", "Pt", "Pt", "Pt", "Pt", "Pt", "Pt", "La", "La", "Pt", "Pt", "Pt", "Pt", "Pt", "Pt", "La", "La", "Pt", "Pt", "Pt", "Pt", "Pt", "Pt", "Pt", "Pt", "Pt", "Pt"], "cartesian_positions_angstrom": [[-9.58, 0.442, -15.734], [-0.082, 4.212, -15.637], [-3.08, 2.972, -15.622], [-6.349, 4.268, -15.6], [-6.448, 1.645, -15.572], [-12.886, 1.626, -15.553], [-8.425, 3.069, -14.47], [-1.816, 0.377, -14.181], [-11.084, 3.078, -14.239], [-4.624, 0.372, -14.067], [-7.194, 0.281, -13.131], [-12.222, 0.24, -13.07], [-9.678, 4.789, -12.78], [-3.186, 3.854, -12.643], [-5.937, 2.865, -12.443], [-0.491, 2.815, -12.319], [-3.179, 1.299, -12.109], [-9.69, 2.162, -11.8], [-8.016, 5.053, -10.564], [-11.403, 5.049, -10.554], [-4.784, 5.221, -10.342], [-1.691, 5.213, -10.304], [-5.003, 3.244, -10.241], [-8.134, 3.075, -10.222], [-11.308, 3.054, -10.234], [-1.476, 3.24, -10.165], [-9.717, 0.578, -9.516], [-6.484, 0.546, -9.45], [-3.25, 2.613, -9.479], [-12.941, 0.543, -9.428], [-3.252, 0.626, -9.256], [-6.531, 2.51, -9.22], [-12.886, 2.501, -9.174], [-9.724, 2.535, -9.027], [-9.715, 5.251, -7.561], [-6.476, 5.203, -7.527], [-3.245, 3.209, -7.546], [-12.958, 5.202, -7.507], [-6.481, 3.226, -7.426], [-3.245, 5.181, -7.41], [-12.947, 3.229, -7.394], [-9.715, 3.286, -7.314], [-8.102, 0.628, -6.593], [-11.326, 0.629, -6.588], [-1.604, 0.613, -6.55], [-4.884, 0.612, -6.549], [-1.665, 2.596, -6.541], [-4.825, 2.594, -6.543], [-8.062, 2.601, -6.456], [-11.358, 2.599, -6.442], [-4.862, -0.001, -4.662], [-4.855, 3.242, -4.686], [-1.616, -0.001, -4.662], [-1.624, 3.242, -4.685], [-11.335, 0.023, -4.681], [-11.336, 3.272, -4.63], [-8.098, 0.023, -4.686], [-8.095, 3.27, -4.639], [-6.478, 2.62, -3.74], [-6.478, 0.64, -3.74], [-3.239, 2.62, -3.74], [-3.239, 0.64, -3.74], [0.0, 2.62, -3.74], [0.0, 0.64, -3.74], [-9.716, 2.62, -3.74], [-9.716, 0.64, -3.74], [-3.239, 0.008, -1.87], [-3.239, 3.253, -1.87], [0.0, 0.008, -1.87], [0.0, 3.253, -1.87], [-9.716, 0.008, -1.87], [-9.716, 3.253, -1.87], [-6.478, 0.008, -1.87], [-6.478, 3.253, -1.87], [-4.858, 2.62, -0.935], [-4.858, 0.64, -0.935], [-1.619, 2.62, -0.935], [-1.619, 0.64, -0.935], [-11.336, 2.62, -0.935], [-11.336, 0.64, -0.935], [-8.097, 2.62, -0.935], [-8.097, 0.64, -0.935], [-1.619, 0.008, 0.935], [-1.619, 3.253, 0.935], [-11.336, 0.008, 0.935], [-11.336, 3.253, 0.935], [-8.097, 0.008, 0.935], [-8.097, 3.253, 0.935], [-4.858, 0.008, 0.935], [-4.858, 3.253, 0.935], [-3.239, 2.62, 1.87], [-3.239, 0.64, 1.87], [0.0, 2.62, 1.87], [0.0, 0.64, 1.87], [-9.716, 2.62, 1.87], [-9.716, 0.64, 1.87], [-6.478, 2.62, 1.87], [-6.478, 0.64, 1.87], [0.0, 0.008, 3.74], [0.0, 3.253, 3.74], [-9.716, 0.008, 3.74], [-9.716, 3.253, 3.74], [-6.478, 0.008, 3.74], [-6.478, 3.253, 3.74], [-3.239, 0.008, 3.74], [-3.239, 3.253, 3.74], [-1.623, 2.627, 4.676], [-1.614, 0.641, 4.69], [-11.343, 2.611, 4.642], [-11.337, 0.63, 4.693], [-8.101, 2.608, 4.644], [-8.093, 0.626, 4.684], [-4.845, 2.615, 4.635], [-4.863, 0.639, 4.669], [-8.07, 5.177, 6.519], [-4.833, 5.225, 6.515], [-11.41, 5.223, 6.55], [-4.799, 3.253, 6.504], [-1.577, 5.257, 6.564], [-11.374, 3.243, 6.517], [-1.635, 3.275, 6.546], [-8.116, 3.193, 6.559], [-6.416, 2.556, 7.311], [-9.787, 2.551, 7.383], [-9.705, 0.581, 7.433], [-3.236, 0.673, 7.442], [-0.035, 2.622, 7.47], [-6.474, 0.588, 7.5], [-3.219, 2.655, 7.536], [-12.949, 0.645, 7.596], [-9.77, 5.034, 9.185], [-6.273, 3.176, 9.165], [-3.201, 0.051, 9.274], [-0.036, 3.322, 9.295], [-6.287, 5.122, 9.336], [-9.94, 3.074, 9.328], [-3.217, 3.3, 9.432], [-0.046, 0.06, 9.563], [-11.545, 2.431, 10.312], [-1.73, 0.822, 10.325], [-11.171, 0.48, 10.351], [-4.77, 0.655, 10.348], [-8.094, 5.2, 10.361], [-4.821, 2.719, 10.408], [-8.015, 2.362, 10.398], [-1.557, 2.86, 10.45], [-3.182, 0.997, 12.317], [-10.167, 4.757, 12.421], [-12.833, 2.777, 12.45], [-6.517, 0.246, 12.447], [-6.155, 2.762, 12.629], [-0.05, 5.305, 12.89], [-2.244, 3.727, 13.215], [-8.539, 1.869, 13.403], [-4.737, 4.362, 14.074], [-11.181, 1.7, 14.101], [-7.451, 4.336, 14.504], [-0.926, 1.734, 14.731], [-9.542, 3.108, 15.656], [-3.071, 2.974, 15.721], [-2.996, 0.352, 15.721], [-9.428, 0.492, 15.71], [-6.285, 1.731, 15.725], [-12.802, 4.326, 15.767], [-5.146, 4.354, 16.769], [-11.565, 1.721, 16.808], [-7.778, 4.335, 17.329], [-1.309, 1.708, 17.381], [-3.965, 1.696, 17.91], [-10.419, 4.35, 17.88], [-9.264, 1.72, 18.954], [-2.866, 4.314, 18.935], [-6.041, 3.025, 18.957], [-12.506, 0.412, 18.954], [-6.058, 0.41, 18.984], [-12.49, 3.017, 18.962], [-8.122, 4.305, 20.072], [-1.656, 1.716, 20.066], [-10.781, 4.333, 20.621], [-4.329, 1.732, 20.641], [-6.961, 1.74, 21.143], [-0.616, 4.339, 20.994]]}, "structure_relaxed_in_r2scan": {"lattice_angstrom": [[0.0, 5.226, 0.0], [-12.955, 0.0, 0.0], [-2.61, 1.351, 37.916]], "species": ["La", "Pt", "La", "Pt", "Pt", "Pt", "Pt", "Pt", "Pt", "Pt", "Pt", "Pt", "Pt", "Pt", "La", "La", "Pt", "La", "Zn", "Zn", "Zn", "Zn", "O", "O", "O", "O", "O", "O", "Zn", "O", "O", "Zn", "Zn", "Zn", "Zn", "Zn", "O", "Zn", "O", "Zn", "O", "O", "O", "O", "O", "O", "Zn", "Zn", "Zn", "Zn", "Zn", "O", "Zn", "O", "Zn", "O", "Zn", "O", "Zn", "O", "Zn", "O", "Zn", "O", "Zn", "O", "Zn", "O", "Zn", "O", "Zn", "O", "Zn", "O", "Zn", "O", "Zn", "O", "Zn", "O", "Zn", "O", "Zn", "O", "Zn", "O", "Zn", "O", "Zn", "O", "Zn", "O", "Zn", "O", "Zn", "O", "Zn", "O", "Zn", "O", "Zn", "O", "Zn", "O", "Zn", "O", "Zn", "O", "Zn", "O", "Zn", "O", "Zn", "O", "Zn", "Zn", "Zn", "O", "Zn", "O", "O", "O", "Zn", "Zn", "O", "O", "Zn", "O", "Zn", "O", "Zn", "O", "Zn", "O", "Zn", "O", "O", "Zn", "Zn", "O", "O", "O", "O", "Zn", "La", "Zn", "La", "La", "Pt", "Zn", "Pt", "Pt", "Pt", "Pt", "Pt", "Pt", "Pt", "Pt", "Pt", "Pt", "Pt", "Pt", "La", "La", "Pt", "Pt", "Pt", "Pt", "Pt", "Pt", "La", "La", "Pt", "Pt", "Pt", "Pt", "Pt", "Pt", "Pt", "Pt", "Pt", "Pt"], "cartesian_positions_angstrom": [[-9.582, 0.446, -15.773], [-0.072, 4.216, -15.652], [-3.064, 2.958, -15.683], [-6.355, 4.271, -15.618], [-6.44, 1.65, -15.576], [-12.888, 1.627, -15.563], [-8.424, 3.09, -14.501], [-1.836, 0.349, -14.218], [-11.069, 3.082, -14.267], [-4.626, 0.357, -14.093], [-7.194, 0.27, -13.134], [-12.234, 0.233, -13.078], [-9.689, 4.793, -12.763], [-3.171, 3.846, -12.623], [-5.927, 2.861, -12.445], [-0.483, 2.799, -12.312], [-3.178, 1.286, -12.137], [-9.681, 2.2, -11.798], [-7.979, 5.072, -10.605], [-11.428, 5.071, -10.584], [-4.753, 5.251, -10.343], [-1.717, 5.234, -10.3], [-5.012, 3.278, -10.238], [-8.14, 3.111, -10.184], [-11.31, 3.09, -10.206], [-1.468, 3.27, -10.154], [-9.721, 0.615, -9.52], [-6.47, 0.558, -9.441], [-3.252, 2.624, -9.502], [-12.952, 0.556, -9.424], [-3.247, 0.648, -9.217], [-6.523, 2.522, -9.226], [-12.894, 2.514, -9.173], [-9.726, 2.56, -9.028], [-9.714, 5.26, -7.59], [-6.474, 5.203, -7.542], [-3.246, 3.214, -7.538], [-12.958, 5.203, -7.522], [-6.482, 3.229, -7.416], [-3.245, 5.182, -7.407], [-12.946, 3.233, -7.38], [-9.717, 3.298, -7.305], [-8.104, 0.63, -6.593], [-11.323, 0.63, -6.587], [-1.597, 0.614, -6.537], [-4.89, 0.612, -6.536], [-1.667, 2.593, -6.549], [-4.825, 2.591, -6.55], [-8.063, 2.601, -6.462], [-11.358, 2.598, -6.445], [-4.863, -0.004, -4.668], [-4.855, 3.241, -4.678], [-1.616, -0.003, -4.668], [-1.624, 3.242, -4.677], [-11.334, 0.022, -4.694], [-11.336, 3.273, -4.622], [-8.097, 0.022, -4.698], [-8.095, 3.27, -4.633], [-6.478, 2.62, -3.74], [-6.478, 0.64, -3.74], [-3.239, 2.62, -3.74], [-3.239, 0.64, -3.74], [0.0, 2.62, -3.74], [0.0, 0.64, -3.74], [-9.716, 2.62, -3.74], [-9.716, 0.64, -3.74], [-3.239, 0.008, -1.87], [-3.239, 3.253, -1.87], [0.0, 0.008, -1.87], [0.0, 3.253, -1.87], [-9.716, 0.008, -1.87], [-9.716, 3.253, -1.87], [-6.478, 0.008, -1.87], [-6.478, 3.253, -1.87], [-4.858, 2.62, -0.935], [-4.858, 0.64, -0.935], [-1.619, 2.62, -0.935], [-1.619, 0.64, -0.935], [-11.336, 2.62, -0.935], [-11.336, 0.64, -0.935], [-8.097, 2.62, -0.935], [-8.097, 0.64, -0.935], [-1.619, 0.008, 0.935], [-1.619, 3.253, 0.935], [-11.336, 0.008, 0.935], [-11.336, 3.253, 0.935], [-8.097, 0.008, 0.935], [-8.097, 3.253, 0.935], [-4.858, 0.008, 0.935], [-4.858, 3.253, 0.935], [-3.239, 2.62, 1.87], [-3.239, 0.64, 1.87], [0.0, 2.62, 1.87], [0.0, 0.64, 1.87], [-9.716, 2.62, 1.87], [-9.716, 0.64, 1.87], [-6.478, 2.62, 1.87], [-6.478, 0.64, 1.87], [0.0, 0.008, 3.74], [0.0, 3.253, 3.74], [-9.716, 0.008, 3.74], [-9.716, 3.253, 3.74], [-6.478, 0.008, 3.74], [-6.478, 3.253, 3.74], [-3.239, 0.008, 3.74], [-3.239, 3.253, 3.74], [-1.624, 2.625, 4.684], [-1.613, 0.642, 4.679], [-11.345, 2.61, 4.647], [-11.338, 0.632, 4.678], [-8.101, 2.606, 4.655], [-8.092, 0.627, 4.675], [-4.842, 2.612, 4.646], [-4.864, 0.638, 4.663], [-8.064, 5.177, 6.523], [-4.835, 5.221, 6.523], [-11.418, 5.22, 6.545], [-4.8, 3.25, 6.502], [-1.573, 5.252, 6.564], [-11.383, 3.244, 6.506], [-1.641, 3.275, 6.538], [-8.119, 3.194, 6.556], [-6.414, 2.552, 7.325], [-9.798, 2.556, 7.391], [-9.713, 0.586, 7.394], [-3.23, 0.675, 7.417], [-0.044, 2.624, 7.484], [-6.471, 0.585, 7.496], [-3.217, 2.652, 7.556], [-12.95, 0.649, 7.582], [-9.793, 5.054, 9.157], [-6.283, 3.19, 9.157], [-3.185, 0.05, 9.256], [-0.067, 3.339, 9.282], [-6.297, 5.132, 9.368], [-9.978, 3.096, 9.308], [-3.217, 3.306, 9.429], [-0.043, 0.069, 9.577], [-11.577, 2.463, 10.336], [-1.726, 0.841, 10.307], [-11.175, 0.508, 10.327], [-4.749, 0.671, 10.287], [-8.129, 5.25, 10.282], [-4.835, 2.715, 10.406], [-8.05, 2.396, 10.377], [-1.553, 2.89, 10.496], [-3.187, 0.97, 12.28], [-10.164, 4.786, 12.405], [-12.817, 2.784, 12.481], [-6.521, 0.339, 12.605], [-6.18, 2.833, 12.6], [-0.063, 5.32, 12.865], [-2.251, 3.692, 13.2], [-8.552, 1.917, 13.409], [-4.736, 4.347, 14.073], [-11.179, 1.684, 14.113], [-7.445, 4.291, 14.573], [-0.923, 1.725, 14.752], [-9.564, 3.115, 15.674], [-3.078, 2.941, 15.687], [-2.973, 0.314, 15.73], [-9.415, 0.5, 15.742], [-6.299, 1.702, 15.787], [-12.809, 4.324, 15.794], [-5.128, 4.338, 16.785], [-11.556, 1.707, 16.834], [-7.782, 4.33, 17.38], [-1.314, 1.707, 17.403], [-3.968, 1.709, 17.889], [-10.426, 4.33, 17.893], [-9.257, 1.714, 19.003], [-2.852, 4.318, 18.964], [-6.02, 3.009, 18.969], [-12.483, 0.415, 18.985], [-6.006, 0.387, 19.024], [-12.493, 3.024, 18.976], [-8.067, 4.304, 20.132], [-1.637, 1.717, 20.087], [-10.746, 4.32, 20.639], [-4.288, 1.748, 20.658], [-6.944, 1.736, 21.15], [-0.592, 4.347, 21.021]]}}, {"contact_face": "(0001)", "contact_strains_percent": [3.4, -3.7], "area_angstrom2": 50.8, "formula": "La10O46Pt33Zn46", "electron_barrier_eV": 0.01, "hole_barrier_eV": 2.49, "interface_energy_J_per_m2": 0.6, "k_mesh": [6, 4, 1], "largest_force_eV_per_angstrom": 0.111, "relaxation_settled": true, "thickest_mixed_layer_angstrom": 0.0, "contact_atoms": 43, "contact_atoms_over_3.6_angstrom_from_the_semiconductors": 31, "structure_from_the_learned_potential": {"lattice_angstrom": [[0.0, 5.226, 0.0], [-9.716, 0.0, 0.0], [2.23, 1.271, 38.57]], "species": ["Pt", "Pt", "Pt", "Pt", "Pt", "Pt", "Pt", "La", "Pt", "Pt", "La", "La", "O", "Zn", "O", "Zn", "O", "Zn", "O", "Zn", "O", "Zn", "Zn", "O", "O", "Zn", "O", "Zn", "O", "O", "O", "Zn", "Zn", "Zn", "Zn", "O", "Zn", "O", "Zn", "O", "Zn", "O", "Zn", "O", "Zn", "O", "Zn", "O", "Zn", "O", "Zn", "O", "Zn", "O", "Zn", "O", "Zn", "O", "Zn", "O", "Zn", "O", "Zn", "O", "Zn", "O", "Zn", "O", "Zn", "O", "Zn", "O", "Zn", "O", "Zn", "O", "Zn", "O", "Zn", "O", "Zn", "O", "O", "O", "Zn", "Zn", "Zn", "O", "Zn", "Zn", "Zn", "O", "O", "O", "O", "O", "O", "Zn", "Zn", "Zn", "O", "Zn", "Zn", "O", "La", "Pt", "Pt", "Pt", "Pt", "La", "La", "Pt", "Pt", "Pt", "Pt", "Pt", "Pt", "La", "La", "Pt", "Pt", "Pt", "Pt", "Pt", "Pt", "Pt", "Pt", "Pt", "Pt", "La", "La", "Pt", "Pt", "Pt", "Pt"], "cartesian_positions_angstrom": [[-8.273, 0.158, -14.994], [-3.331, 2.87, -15.003], [-0.913, 1.536, -14.858], [-5.517, 1.393, -14.552], [-5.793, 4.026, -14.614], [-0.974, 4.137, -14.884], [-3.191, 0.171, -13.523], [-8.313, 2.842, -12.774], [-7.154, 0.266, -12.656], [-0.468, 0.162, -12.534], [-2.526, 2.71, -12.255], [-4.868, 5.275, -10.864], [-4.278, 3.0, -10.725], [-8.315, 5.233, -10.437], [-8.278, 3.179, -10.36], [-1.442, 4.98, -10.169], [-3.075, 0.619, -9.401], [-0.309, 2.683, -9.416], [-6.585, 0.565, -9.342], [-2.905, 2.655, -9.274], [-9.689, 0.714, -9.231], [-6.968, 2.447, -9.205], [-3.219, 5.24, -7.491], [-6.495, 3.209, -7.514], [-9.709, 3.252, -7.481], [-6.487, 5.19, -7.459], [-3.248, 3.25, -7.465], [-9.699, 5.23, -7.408], [-4.855, 0.61, -6.574], [-1.625, 0.641, -6.526], [-8.071, 0.63, -6.511], [-4.868, 2.594, -6.555], [-1.604, 2.621, -6.523], [-8.133, 2.604, -6.507], [-4.856, 0.004, -4.673], [-4.862, 3.242, -4.699], [-1.622, 0.008, -4.654], [-1.618, 3.254, -4.671], [-8.095, 0.003, -4.64], [-8.096, 3.251, -4.669], [-6.478, 2.62, -3.74], [-6.478, 0.64, -3.74], [-3.239, 2.62, -3.74], [-3.239, 0.64, -3.74], [0.0, 2.62, -3.74], [0.0, 0.64, -3.74], [-3.239, 0.008, -1.87], [-3.239, 3.253, -1.87], [0.0, 0.008, -1.87], [0.0, 3.253, -1.87], [-6.478, 0.008, -1.87], [-6.478, 3.253, -1.87], [-4.858, 2.62, -0.935], [-4.858, 0.64, -0.935], [-1.619, 2.62, -0.935], [-1.619, 0.64, -0.935], [-8.097, 2.62, -0.935], [-8.097, 0.64, -0.935], [-1.619, 0.008, 0.935], [-1.619, 3.253, 0.935], [-8.097, 0.008, 0.935], [-8.097, 3.253, 0.935], [-4.858, 0.008, 0.935], [-4.858, 3.253, 0.935], [-3.239, 2.62, 1.87], [-3.239, 0.64, 1.87], [0.0, 2.62, 1.87], [0.0, 0.64, 1.87], [-6.478, 2.62, 1.87], [-6.478, 0.64, 1.87], [0.0, 0.008, 3.74], [0.0, 3.253, 3.74], [-6.478, 0.008, 3.74], [-6.478, 3.253, 3.74], [-3.239, 0.008, 3.74], [-3.239, 3.253, 3.74], [-1.615, 2.614, 4.631], [-1.623, 0.638, 4.685], [-8.098, 2.613, 4.644], [-8.095, 0.632, 4.693], [-4.86, 2.61, 4.65], [-4.86, 0.625, 4.707], [-1.594, 3.274, 6.481], [-8.089, 3.252, 6.506], [-8.109, 5.228, 6.558], [-1.629, 5.246, 6.554], [-4.857, 5.208, 6.572], [-4.864, 3.225, 6.531], [-3.196, 2.606, 7.359], [-6.501, 2.581, 7.413], [-9.713, 2.649, 7.432], [-0.006, 0.667, 7.499], [-6.48, 0.594, 7.552], [-3.255, 0.635, 7.547], [-3.073, 3.285, 9.188], [-9.686, 3.346, 9.248], [-6.51, 3.16, 9.285], [-6.588, 5.158, 9.386], [-0.047, 0.139, 9.382], [-3.111, 5.217, 9.42], [-1.648, 0.901, 10.372], [-1.496, 2.946, 10.391], [-8.167, 2.871, 10.425], [-4.841, 0.111, 10.549], [-4.714, 2.456, 10.54], [-8.165, 0.324, 11.294], [-9.517, 3.684, 12.613], [-2.627, 3.647, 12.631], [-7.152, 2.219, 12.713], [-1.261, 1.063, 12.793], [-5.704, 4.7, 12.943], [-8.39, 0.224, 14.711], [-3.515, 0.14, 14.843], [-3.568, 2.741, 14.925], [-5.916, 1.552, 14.961], [-8.358, 2.846, 14.982], [-1.124, 4.005, 14.962], [-1.108, 1.498, 17.147], [-5.969, 4.046, 17.145], [-2.732, 4.085, 17.145], [-7.584, 1.399, 17.084], [-9.235, 4.164, 17.099], [-4.314, 1.412, 17.133], [-3.527, 2.752, 19.347], [-8.37, 0.141, 19.29], [-8.424, 2.752, 19.24], [-3.534, 0.141, 19.375], [-1.129, 4.085, 19.344], [-5.942, 1.452, 19.316], [-1.131, 1.461, 21.538], [-5.997, 4.093, 21.494], [-2.926, 4.034, 21.616], [-7.596, 1.498, 21.444], [-9.163, 4.061, 21.459], [-4.267, 1.481, 21.602]]}, "structure_relaxed_in_r2scan": {"lattice_angstrom": [[0.0, 5.226, 0.0], [-9.716, 0.0, 0.0], [2.268, 1.26, 38.593]], "species": ["Pt", "Pt", "Pt", "Pt", "Pt", "Pt", "Pt", "La", "Pt", "Pt", "La", "La", "O", "Zn", "O", "Zn", "O", "Zn", "O", "Zn", "O", "Zn", "Zn", "O", "O", "Zn", "O", "Zn", "O", "O", "O", "Zn", "Zn", "Zn", "Zn", "O", "Zn", "O", "Zn", "O", "Zn", "O", "Zn", "O", "Zn", "O", "Zn", "O", "Zn", "O", "Zn", "O", "Zn", "O", "Zn", "O", "Zn", "O", "Zn", "O", "Zn", "O", "Zn", "O", "Zn", "O", "Zn", "O", "Zn", "O", "Zn", "O", "Zn", "O", "Zn", "O", "Zn", "O", "Zn", "O", "Zn", "O", "O", "O", "Zn", "Zn", "Zn", "O", "Zn", "Zn", "Zn", "O", "O", "O", "O", "O", "O", "Zn", "Zn", "Zn", "O", "Zn", "Zn", "O", "La", "Pt", "Pt", "Pt", "Pt", "La", "La", "Pt", "Pt", "Pt", "Pt", "Pt", "Pt", "La", "La", "Pt", "Pt", "Pt", "Pt", "Pt", "Pt", "Pt", "Pt", "Pt", "Pt", "La", "La", "Pt", "Pt", "Pt", "Pt"], "cartesian_positions_angstrom": [[-8.282, 0.188, -15.019], [-3.366, 2.875, -15.04], [-0.942, 1.523, -14.875], [-5.55, 1.358, -14.625], [-5.874, 3.991, -14.708], [-0.962, 4.125, -14.912], [-3.204, 0.211, -13.528], [-8.35, 2.86, -12.795], [-7.112, 0.289, -12.69], [-0.529, 0.166, -12.536], [-2.547, 2.76, -12.298], [-4.843, 5.324, -10.847], [-4.242, 3.013, -10.694], [-8.319, 5.278, -10.502], [-8.286, 3.198, -10.361], [-1.401, 5.027, -10.187], [-3.06, 0.624, -9.367], [-0.305, 2.692, -9.414], [-6.572, 0.584, -9.33], [-2.845, 2.664, -9.278], [-9.642, 0.734, -9.207], [-6.978, 2.454, -9.227], [-3.208, 5.236, -7.494], [-6.499, 3.206, -7.52], [-9.7, 3.259, -7.459], [-6.485, 5.191, -7.475], [-3.247, 3.248, -7.452], [-9.688, 5.233, -7.418], [-4.851, 0.606, -6.567], [-1.618, 0.644, -6.515], [-8.058, 0.63, -6.497], [-4.868, 2.587, -6.571], [-1.6, 2.624, -6.53], [-8.127, 2.601, -6.51], [-4.856, 0.0, -4.684], [-4.864, 3.24, -4.696], [-1.622, 0.005, -4.663], [-1.619, 3.253, -4.66], [-8.095, -0.0, -4.646], [-8.095, 3.25, -4.659], [-6.478, 2.62, -3.74], [-6.478, 0.64, -3.74], [-3.239, 2.62, -3.74], [-3.239, 0.64, -3.74], [0.0, 2.62, -3.74], [0.0, 0.64, -3.74], [-3.239, 0.008, -1.87], [-3.239, 3.253, -1.87], [0.0, 0.008, -1.87], [0.0, 3.253, -1.87], [-6.478, 0.008, -1.87], [-6.478, 3.253, -1.87], [-4.858, 2.62, -0.935], [-4.858, 0.64, -0.935], [-1.619, 2.62, -0.935], [-1.619, 0.64, -0.935], [-8.097, 2.62, -0.935], [-8.097, 0.64, -0.935], [-1.619, 0.008, 0.935], [-1.619, 3.253, 0.935], [-8.097, 0.008, 0.935], [-8.097, 3.253, 0.935], [-4.858, 0.008, 0.935], [-4.858, 3.253, 0.935], [-3.239, 2.62, 1.87], [-3.239, 0.64, 1.87], [0.0, 2.62, 1.87], [0.0, 0.64, 1.87], [-6.478, 2.62, 1.87], [-6.478, 0.64, 1.87], [0.0, 0.008, 3.74], [0.0, 3.253, 3.74], [-6.478, 0.008, 3.74], [-6.478, 3.253, 3.74], [-3.239, 0.008, 3.74], [-3.239, 3.253, 3.74], [-1.615, 2.61, 4.641], [-1.622, 0.634, 4.681], [-8.099, 2.611, 4.652], [-8.096, 0.631, 4.684], [-4.859, 2.608, 4.661], [-4.858, 0.624, 4.698], [-1.596, 3.273, 6.475], [-8.098, 3.255, 6.498], [-8.111, 5.228, 6.565], [-1.624, 5.242, 6.565], [-4.853, 5.208, 6.581], [-4.857, 3.229, 6.526], [-3.191, 2.606, 7.38], [-6.505, 2.588, 7.414], [-9.718, 2.645, 7.452], [-0.006, 0.665, 7.498], [-6.478, 0.605, 7.531], [-3.248, 0.635, 7.538], [-3.064, 3.296, 9.189], [-9.704, 3.356, 9.242], [-6.528, 3.206, 9.25], [-6.611, 5.186, 9.387], [-0.017, 0.137, 9.404], [-3.105, 5.226, 9.435], [-1.632, 0.908, 10.359], [-1.493, 2.971, 10.422], [-8.172, 2.917, 10.447], [-4.851, 0.152, 10.483], [-4.747, 2.493, 10.526], [-8.148, 0.364, 11.313], [-9.481, 3.684, 12.634], [-2.638, 3.644, 12.65], [-7.074, 2.276, 12.72], [-1.233, 1.038, 12.777], [-5.66, 4.756, 12.911], [-8.386, 0.179, 14.695], [-3.498, 0.162, 14.873], [-3.595, 2.761, 14.938], [-5.94, 1.531, 14.996], [-8.4, 2.797, 14.965], [-1.131, 4.0, 14.977], [-1.109, 1.471, 17.179], [-5.979, 4.047, 17.19], [-2.716, 4.062, 17.153], [-7.629, 1.41, 17.094], [-9.213, 4.134, 17.11], [-4.332, 1.432, 17.142], [-3.505, 2.717, 19.331], [-8.399, 0.153, 19.304], [-8.41, 2.763, 19.252], [-3.586, 0.103, 19.357], [-1.135, 4.08, 19.373], [-5.958, 1.454, 19.324], [-1.12, 1.442, 21.574], [-5.991, 4.091, 21.526], [-2.911, 4.027, 21.585], [-7.59, 1.497, 21.449], [-9.143, 4.053, 21.462], [-4.256, 1.482, 21.568]]}}], "notes_on_the_results": {"notes": ["at electron barriers under 0.37 eV the Fermi level is inside r²SCAN's own conduction band, whose electrons may hold the barrier up", "in 1 of its 3 cells the two crystals have mixed, so the interface isn't abrupt: the barrier there is that of the mixed layer found, and not of the contact's own crystal and face, and the interface energy includes the heat of that reaction, as far as this thin cell and short search let it go", "the search could add or remove atoms at the chemical potentials given, as if from a reservoir, and the interface energy includes what that gained; had the two crystals been their only source, with pure elements left over, the same cells would give 1.69 J/m², or less if those elements reacted in turn"]}, "run_times": ["structure search with the learned potential PET-MAD, 3 runs (135 to 184 atoms): 521 to 1,194 s each on 16 vCPUs (AMD EPYC).", "r²SCAN relaxation in our DFT code, 3 runs (135 to 184 atoms): 217 to 359 s each on 16 vCPUs (AMD EPYC, Intel Xeon).", "r²SCAN single point in our DFT code (184 atoms): 1,760 s on 16 vCPUs (Intel Xeon).", "r²SCAN single point in our DFT code, 2 runs (135 to 182 atoms): 211 to 378 s each on 16 vCPUs (AMD EPYC, Intel Xeon)."]}